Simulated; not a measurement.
{"material": "amorphous Si₅₀Se₅₀", "nominal_atomic_percent": {"Se": 50.0, "Si": 50.0}, "how_its_cells_were_made": "A learned potential (a NEP) cooled 6 melts of about 100 atoms (starting temperature 1200 K) at 0.7 K/ps, under 0.3 GPa, and another, PET-MAD, annealed them. VASP, in r²SCAN+rVV10 without spin, then relaxed each glass's atoms and volume at 0 K. The melts were cooled under a load, which was chosen to bring six trial glasses near their measured densities. So fast a quench leaves more disorder than a real glass has, and the composition may really crystallise or unmix.", "cell": "Number 3 of 6. One cell's values scatter about the glass's.", "atoms_in_the_cell": {"Se": 50, "Si": 50}, "structure": {"method": "A learned potential's quench, last relaxed in r²SCAN+rVV10 by our DFT code.", "cubic_cell_side_angstrom": 13.722, "positions_angstrom": {"Se": [[8.04, 13.72, 1.48], [11.98, 10.79, 11.19], [0.87, 3.24, 4.98], [6.73, 6.16, 1.87], [2.54, 13.57, 6.05], [6.99, 3.32, 8.23], [3.48, 5.65, 6.06], [6.1, 13.51, 9.93], [7.58, 11.25, 4.18], [6.67, 2.94, 13.57], [1.99, 9.55, 7.25], [10.67, 7.82, 0.8], [8.44, 9.76, 9.83], [5.54, 10.51, 7.73], [9.73, 5.87, 8.02], [5.69, 1.63, 5.89], [4.37, 0.67, 12.9], [11.23, 0.66, 13.26], [12.71, 12.88, 6.81], [13.53, 6.73, 5.8], [1.59, 3.96, 11.77], [1.79, 11.78, 11.66], [12.13, 8.13, 8.69], [10.31, 5.05, 3.3], [9.45, 0.27, 8.2], [11.71, 9.67, 4.32], [9.22, 11.18, 13.24], [2.96, 1.63, 9.35], [12.83, 4.17, 0.48], [12.57, 1.46, 2.94], [0.02, 10.15, 0.4], [0.7, 4.23, 8.34], [9.35, 0.76, 4.63], [0.32, 6.84, 1.84], [6.58, 7.24, 7.47], [1.16, 1.03, 0.24], [5.31, 11.09, 12.73], [13.61, 7.3, 12.02], [13.02, 0.83, 9.86], [11.7, 2.85, 6.86], [11.87, 4.07, 10.5], [3.63, 6.18, 0.49], [3.32, 8.42, 11.39], [4.24, 5.04, 9.28], [4.11, 0.1, 2.92], [8.5, 8.05, 4.45], [6.94, 4.68, 5.03], [0.73, 12.08, 3.62], [4.03, 10.43, 4.08], [8.8, 1.9, 11.26]], "Si": [[10.61, 3.84, 8.6], [3.75, 10.79, 11.08], [6.44, 8.86, 9.12], [9.12, 12.68, 3.25], [1.43, 7.37, 10.34], [0.24, 10.99, 10.07], [12.89, 0.24, 1.01], [3.57, 4.3, 12.86], [2.09, 5.16, 9.89], [8.23, 5.95, 3.65], [13.05, 11.81, 1.82], [2.69, 13.32, 8.27], [11.69, 0.8, 7.99], [9.71, 9.86, 1.33], [7.96, 4.75, 0.53], [8.89, 2.33, 9.04], [4.95, 8.29, 3.93], [1.32, 5.06, 6.28], [3.04, 7.08, 4.27], [8.37, 9.37, 12.11], [6.83, 5.68, 10.93], [9.43, 3.47, 1.88], [10.99, 11.21, 2.74], [11.88, 8.46, 10.97], [0.36, 2.63, 1.67], [0.56, 8.96, 8.91], [4.77, 13.31, 5.18], [4.13, 2.36, 2.76], [5.83, 8.68, 1.66], [1.35, 8.36, 5.36], [0.26, 9.87, 3.96], [8.8, 5.63, 12.23], [8.15, 1.78, 2.93], [2.06, 3.56, 3.03], [9.98, 7.71, 12.34], [5.21, 3.95, 11.16], [2.28, 5.82, 2.41], [7.84, 9.48, 2.72], [4.75, 1.51, 10.76], [3.58, 9.46, 2.06], [10.09, 3.7, 11.87], [10.97, 2.87, 0.18], [1.18, 8.98, 2.01], [7.57, 5.54, 8.69], [4.51, 11.98, 9.16], [4.43, 2.59, 0.44], [6.22, 8.97, 12.96], [5.61, 7.75, 11.06], [6.18, 2.7, 3.97], [0.36, 12.86, 8.69]]}}, "density": {"method": "The volume that VASP's r²SCAN+rVV10 gave after the learned potential's quench.", "known_error": "It was about 4% under the measured density in 32 chalcogenide glasses and films.", "g_per_cm3": 3.44}, "thermal_conductivity": {"method": "Calculated by the harmonic theory of Allen and Feldman, in r²SCAN+rVV10 without spin, by our plane-wave PAW DFT code. That relaxed the cell's atoms again at its volume, to 0.003 eV/Å, and found its force constants by perturbation theory, at 300 eV and Γ. They were interpolated to 4×4×4 wavevectors, with the long-ranged forces of the Born charges. A mode's diffusivity sums its couplings to the others by the heat flux, and we gave that sum's delta function a Gaussian's standard deviation of 0.61 meV, which is four spacings of the lower half of the modes. The modes have Bose–Einstein statistics, and the structure is frozen at every temperature. Anharmonicity, the long free paths of sound waves, any electrons' heat and a film's interfaces are left out.", "known_error": "It usually reads low, and it failed its check on changes. For about 35 chalcogenide glasses and films at room temperature, it gave a median of about 0.75 of the measured value, and 0.6 to 1.15 for eight in ten. Most bulk selenides read about 0.7, as did Ge₂Sb₂Te₅, the best-measured film, while one laboratory's films and two Te-rich glasses mostly read high. It followed the changes among bulk Ge–Ga–Se glasses, but among like tellurides it did worse than assuming none. Other temperatures are unchecked, and many such glasses soften or crystallise below 600 K.", "at_300_k_w_per_m_k": 0.225, "along_x_y_and_z_at_300_k_w_per_m_k": [0.24, 0.243, 0.191], "by_temperature_w_per_m_k": {"100 K": 0.178, "150 K": 0.2, "200 K": 0.213, "250 K": 0.22, "300 K": 0.225, "400 K": 0.23, "500 K": 0.233, "600 K": 0.234}}, "dielectric_response": {"method": "Perturbation theory in r²SCAN+rVV10 by our DFT code, on one shifted k-point, with the ions' part from the harmonic modes at Γ. One soft mode can dominate that part in a cell.", "known_error": "These weren't checked against measurements, and defect levels in a quenched cell's gap can inflate them. In 99 chalcogenide cells the electronic constant was a median 6% above that of a method in VASP, and the static one 9%. In this cell, the program warned that the k-points may be too few for this response.", "electronic_dielectric_constant": 7.73, "static_dielectric_constant": 9.99, "mean_born_charges_e": {"Se": -1.33, "Si": 1.33}}, "run_times": ["r²SCAN+rVV10 relaxation, perturbation theory with a field and Allen–Feldman sums in our DFT code (100 atoms): 588 s on 16 vCPUs (AMD EPYC)."]}